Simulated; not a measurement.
{"series": "Mo in conducting carbides, on a metal's site", "what_changes": "the host", "about": "These values are gathered from the members' own records, and the series may have further members that aren't given here. A pair of members is compared in the methods that have both. The methods disagree on it if two put it in opposite orders, each by more than any stated margin, and it's otherwise too close to tell if one is within that margin. Signs are counted likewise. A percentage is null where the mean size is within the margin. Agreement between methods doesn't show that they're right.", "quantities": [{"quantity": "the solution energy from the guest's element, with the replaced atom going to its own pure element, in eV", "methods_and_checks": [{"for": ["Ti₂AlC (Al site)", "Ti₂AlC (Ti site)", "Ti₃SiC₂ (Ti site)", "V₂AlC (Al site)", "V₂AlC (V site)", "ZrC (Zr site)", "NbC (Nb site)", "HfC (Hf site)", "TaC (Ta site)", "Ta₂AlC (Al site)", "Ta₂AlC (Ta site)", "Ta₂C (Ta site)", "WC (W site)", "W₂C (W site)"], "about": "Calculated in the DFT code at 0 K, at r²SCAN's structures, which began from a learned potential's search. The other methods are single points. These solution energies haven't been checked against measurements."}, {"for": ["VC (V site)"], "about": "The other methods are single points. These solution energies haven't been checked against measurements."}], "members": [{"member": "Ti₂AlC (Al site)", "r²SCAN": 2.11, "PBEsol": 2.12, "RPBE": 2.05, "optB86b-vdW": 2.05}, {"member": "Ti₂AlC (Ti site)", "r²SCAN": 0.75, "PBEsol": 0.56, "RPBE": 0.59, "optB86b-vdW": 0.62}, {"member": "Ti₃SiC₂ (Ti site)", "r²SCAN": 1.23, "PBEsol": 1.01, "RPBE": 1.04, "optB86b-vdW": 1.1}, {"member": "VC (V site)"}, {"member": "V₂AlC (Al site)", "r²SCAN": 1.11, "PBEsol": 1.17, "RPBE": 1.08, "optB86b-vdW": 1.13}, {"member": "V₂AlC (V site)", "r²SCAN": 0.76, "PBEsol": 0.63, "RPBE": 0.61, "optB86b-vdW": 0.64}, {"member": "ZrC (Zr site)", "r²SCAN": 2.15, "PBEsol": 1.85, "RPBE": 1.92, "optB86b-vdW": 1.95}, {"member": "NbC (Nb site)", "note": "Its own record lists a doubt.", "r²SCAN": 1.59, "PBEsol": 1.46, "RPBE": 1.46, "optB86b-vdW": 1.48}, {"member": "HfC (Hf site)", "r²SCAN": 2.29, "PBEsol": 2.0, "RPBE": 2.07, "optB86b-vdW": 2.09}, {"member": "TaC (Ta site)", "r²SCAN": 1.61, "PBEsol": 1.52, "RPBE": 1.5, "optB86b-vdW": 1.52}, {"member": "Ta₂AlC (Al site)", "r²SCAN": 1.21, "PBEsol": 1.28, "RPBE": 1.11, "optB86b-vdW": 1.23}, {"member": "Ta₂AlC (Ta site)", "r²SCAN": 0.89, "PBEsol": 0.76, "RPBE": 0.76, "optB86b-vdW": 0.77}, {"member": "Ta₂C (Ta site)", "r²SCAN": 0.96, "PBEsol": 0.74, "RPBE": 0.79, "optB86b-vdW": 0.78}, {"member": "WC (W site)", "r²SCAN": 0.04, "PBEsol": 0.04, "RPBE": 0.04, "optB86b-vdW": 0.04}, {"member": "W₂C (W site)", "r²SCAN": -0.24, "PBEsol": -0.2, "RPBE": -0.23, "optB86b-vdW": -0.21}]}, {"quantity": "the migration barrier of the guest and a vacancy as a pair, along the easiest direction, in eV", "methods_and_checks": [{"for": ["Ti₂AlC (Al site)", "V₂AlC (Al site)", "ZrC (Zr site)", "NbC (Nb site)", "HfC (Hf site)", "TaC (Ta site)", "Ta₂AlC (Al site)", "Ta₂C (Ta site)", "WC (W site)", "W₂C (W site)"], "about": "Calculated in the DFT code at 0 K, at r²SCAN's structures, which began from a learned potential's search. The other methods are single points. In compounds, activation energies were on average 51% off the measured ones, and 9 of 10 were too high. That misses our mark for the values."}, {"for": ["VC (V site)"], "about": "The other methods are single points. In compounds, activation energies were on average 51% off the measured ones, and 9 of 10 were too high. That misses our mark for the values."}], "members": [{"member": "Ti₂AlC (Al site)", "note": "A host atom's hop limits the path, and atoms can take wrong sites well under its top. Cycles with two host atoms on wrong sites weren't tried, so the barrier is an upper bound. Its own record lists a doubt.", "r²SCAN": 0.93, "PBEsol": 0.87, "RPBE": 0.81, "optB86b-vdW": 0.82}, {"member": "VC (V site)"}, {"member": "V₂AlC (Al site)", "r²SCAN": 1.34, "PBEsol": 1.21, "RPBE": 1.17, "optB86b-vdW": 1.17}, {"member": "ZrC (Zr site)", "note": "Its own record lists a doubt.", "r²SCAN": 5.24, "PBEsol": 5.58, "RPBE": 5.24, "optB86b-vdW": 5.16}, {"member": "NbC (Nb site)", "note": "Its own record lists a doubt.", "r²SCAN": 4.52, "PBEsol": 4.9, "RPBE": 4.43, "optB86b-vdW": 4.72}, {"member": "HfC (Hf site)", "note": "Its own record lists a doubt.", "r²SCAN": 5.77, "PBEsol": 5.84, "RPBE": 5.44, "optB86b-vdW": 5.71}, {"member": "TaC (Ta site)", "note": "Its own record lists a doubt.", "r²SCAN": 4.98, "PBEsol": 5.28, "RPBE": 4.85}, {"member": "Ta₂AlC (Al site)", "r²SCAN": 1.38, "PBEsol": 1.29, "RPBE": 1.26, "optB86b-vdW": 1.27}, {"member": "Ta₂C (Ta site)", "r²SCAN": 3.21, "PBEsol": 3.35, "RPBE": 3.13, "optB86b-vdW": 3.13}, {"member": "WC (W site)", "r²SCAN": 3.99, "PBEsol": 4.05, "RPBE": 3.84, "optB86b-vdW": 3.95}, {"member": "W₂C (W site)", "r²SCAN": 2.79, "PBEsol": 2.85, "RPBE": 2.79, "optB86b-vdW": 2.74}]}, {"quantity": "the activation energy at a fixed concentration of vacancies, in eV", "methods_and_checks": [{"for": ["Ti₂AlC (Al site)", "V₂AlC (Al site)", "ZrC (Zr site)", "NbC (Nb site)", "HfC (Hf site)", "TaC (Ta site)", "Ta₂AlC (Al site)", "Ta₂C (Ta site)", "WC (W site)", "W₂C (W site)"], "about": "Calculated in the DFT code at 0 K, at r²SCAN's structures, which began from a learned potential's search. The other methods are single points. In compounds, activation energies were on average 51% off the measured ones, and 9 of 10 were too high. That misses our mark for the values."}, {"for": ["VC (V site)"], "about": "The other methods are single points. In compounds, activation energies were on average 51% off the measured ones, and 9 of 10 were too high. That misses our mark for the values."}], "members": [{"member": "Ti₂AlC (Al site)", "note": "A host atom's hop limits the path, and atoms can take wrong sites well under its top. Cycles with two host atoms on wrong sites weren't tried, so the barrier is an upper bound. Its own record lists a doubt.", "r²SCAN": 0.78, "PBEsol": 0.75, "RPBE": 0.7, "optB86b-vdW": 0.71}, {"member": "VC (V site)"}, {"member": "V₂AlC (Al site)", "r²SCAN": 1.36, "PBEsol": 1.24, "RPBE": 1.21, "optB86b-vdW": 1.21}, {"member": "ZrC (Zr site)", "note": "Its own record lists a doubt.", "r²SCAN": 4.62, "PBEsol": 5.02, "RPBE": 4.64, "optB86b-vdW": 4.59}, {"member": "NbC (Nb site)", "note": "Its own record lists a doubt.", "r²SCAN": 4.39, "PBEsol": 4.78, "RPBE": 4.3, "optB86b-vdW": 4.6}, {"member": "HfC (Hf site)", "note": "Its own record lists a doubt.", "r²SCAN": 4.96, "RPBE": 4.65, "optB86b-vdW": 4.98}, {"member": "TaC (Ta site)", "note": "Its own record lists a doubt.", "r²SCAN": 4.84, "PBEsol": 5.17, "RPBE": 4.73, "optB86b-vdW": 4.99}, {"member": "Ta₂AlC (Al site)", "r²SCAN": 1.44, "PBEsol": 1.32, "RPBE": 1.31, "optB86b-vdW": 1.3}, {"member": "Ta₂C (Ta site)", "r²SCAN": 3.07, "PBEsol": 3.26, "RPBE": 3.04, "optB86b-vdW": 3.04}, {"member": "WC (W site)", "r²SCAN": 3.93, "PBEsol": 4.0, "RPBE": 3.79, "optB86b-vdW": 3.91}, {"member": "W₂C (W site)", "r²SCAN": 2.72, "PBEsol": 2.78, "RPBE": 2.72, "optB86b-vdW": 2.67}]}, {"quantity": "the binding energy of the lowest pair of the guest and a vacancy, positive where they attract, in eV", "methods_and_checks": [{"for": ["Ti₂AlC (Al site)", "V₂AlC (Al site)", "ZrC (Zr site)", "NbC (Nb site)", "HfC (Hf site)", "TaC (Ta site)", "Ta₂AlC (Al site)", "Ta₂C (Ta site)", "WC (W site)", "W₂C (W site)"], "about": "Calculated in the DFT code at 0 K, at r²SCAN's structures, which began from a learned potential's search. The other methods are single points. In compounds, activation energies were on average 51% off the measured ones, and 9 of 10 were too high. That misses our mark for the values."}, {"for": ["VC (V site)"], "about": "The other methods are single points. In compounds, activation energies were on average 51% off the measured ones, and 9 of 10 were too high. That misses our mark for the values."}], "members": [{"member": "Ti₂AlC (Al site)", "note": "A host atom's hop limits the path, and atoms can take wrong sites well under its top. Cycles with two host atoms on wrong sites weren't tried, so the barrier is an upper bound. Its own record lists a doubt.", "r²SCAN": 0.14, "PBEsol": 0.13, "RPBE": 0.11, "optB86b-vdW": 0.11}, {"member": "VC (V site)"}, {"member": "V₂AlC (Al site)", "r²SCAN": -0.02, "PBEsol": -0.03, "RPBE": -0.04, "optB86b-vdW": -0.03}, {"member": "ZrC (Zr site)", "note": "Its own record lists a doubt.", "r²SCAN": 0.62, "PBEsol": 0.56, "RPBE": 0.6, "optB86b-vdW": 0.57}, {"member": "NbC (Nb site)", "note": "Its own record lists a doubt.", "r²SCAN": 0.13, "PBEsol": 0.12, "RPBE": 0.13, "optB86b-vdW": 0.12}, {"member": "HfC (Hf site)", "note": "Its own record lists a doubt.", "r²SCAN": 0.81, "PBEsol": 0.74, "RPBE": 0.79, "optB86b-vdW": 0.73}, {"member": "TaC (Ta site)", "note": "Its own record lists a doubt.", "r²SCAN": 0.14, "PBEsol": 0.11, "RPBE": 0.12, "optB86b-vdW": 0.11}, {"member": "Ta₂AlC (Al site)", "r²SCAN": -0.06, "PBEsol": -0.03, "RPBE": -0.05, "optB86b-vdW": -0.03}, {"member": "Ta₂C (Ta site)", "r²SCAN": 0.14, "PBEsol": 0.08, "RPBE": 0.09, "optB86b-vdW": 0.1}, {"member": "WC (W site)", "r²SCAN": 0.06, "PBEsol": 0.04, "RPBE": 0.05, "optB86b-vdW": 0.04}, {"member": "W₂C (W site)", "r²SCAN": 0.07, "PBEsol": 0.07, "RPBE": 0.07, "optB86b-vdW": 0.06}]}]}